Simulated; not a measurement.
{"formula": "Sr3PtSb2", "space_group": "Pnma", "property": "Bader charges", "method": {"name": "r²SCAN+rVV10, with Bader's analysis of the density", "program": "our DFT code", "known_error": "In our tests on over 100 crystals, our DFT code's and VASP's mean charges of an element differed by 0.01 e in the median, and by about 0.3 e at most, in perchlorates, where our DFT code's match a calculation with all the electrons."}, "notes": ["Sites are numbered by element in the order of the structure's list, and are given only where an element's atoms differ by 0.05 e or more.", "A Bader charge is not an oxidation state: in a salt it's usually smaller, and in an alloy it also counts how the atoms share the space.", "Our own script averages the atoms' charges, and gives any maximum of the density on a bond between two like atoms of a non-metal or metalloid to those atoms.", "The values leave out spin–orbit coupling.", "The remaining notes are on the crystal's structure and ground state.", "The ground state's band edges weren't searched for again with spin–orbit coupling, so its gap with that may be too wide. The ground state's two gaps alone don't show whether spin–orbit coupling has inverted the bands.", "Without spin–orbit coupling, a narrow gap in r²SCAN+rVV10 of a compound of Sb, Te, Hg or Tl can be too wide as well as too narrow."], "values": {"mean_charges_e": {"Sr": 1.37, "Pt": -1.31, "Sb": -1.4}, "charges_of_unlike_sites_e": {"Sb1": -1.61, "Sb2": -1.19}, "mean_basin_volumes_Å3": {"Sr": 21.4, "Pt": 31.1, "Sb": 46.4}}, "structure": {"cell": {"a": 12.806, "b": 4.7, "c": 12.503}, "sites": [["Sr", "4c", 0.0559, 0.25, 0.1227], ["Sr", "4c", 0.2248, 0.25, 0.8003], ["Sr", "4c", 0.3843, 0.25, 0.0496], ["Pt", "4c", 0.1226, 0.25, 0.3645], ["Sb", "4c", 0.301, 0.25, 0.4931], ["Sb", "4c", 0.4838, 0.25, 0.8077]], "relaxed_in": "r²SCAN+rVV10", "starting_structure": "a calculated one from the Alexandria database"}, "ground_state": {"method": "r²SCAN+rVV10", "program": "our DFT code", "energy_above_hull_meV_per_atom": 14, "magnetic_order": "none"}, "run_times": {"this_property": ["Our DFT code, r²SCAN+rVV10 single point with Bader charges (24 atoms, 126 k-points): 57 s on 16 vCPUs (Intel Xeon)."]}}